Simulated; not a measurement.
{"formula": "Zn2MoO4(TeO3)", "space_group": "P2_1", "property": "each d shell's own U and V, and the gap and moments with them", "method": {"name": "linear response for U and V, starting from the crystal as relaxed in r²SCAN", "program": "dft", "settings": {"element": "Mo"}, "run_in": "PBEsol+U+V", "as_run": ["The DFT code calculated U and V by linear response in PBEsol, without spin and with no atom moved, and repeated that until they were self-consistent."], "by_quantity": ["band gap: PBEsol with its own U and V"], "in_general": "U, the repulsion within a d shell, and V, that with the ligands' p shells, come from their occupations' response to shifted levels, self-consistently in PBEsol, on the ground state's structure and magnetic order. A U belongs to its functional and orbitals, here the 2+ ions'. Gaps missed measured ones by 0.7 eV on average. A 3d oxide's valence top can be falsely O p, as in LiCoO₂. The DFT code calculates the states, their responses and each U and V. Our own scripts take means, gaps and orbitals' shares from its outputs, and the middle of any V that it gives only as a range.", "caveats": ["U and V are calculated, but the orbitals on which they act were chosen here partly for giving gaps nearer to some measured ones, perhaps including this crystal's."]}, "notes": ["The DFT code calculated U and V by linear response in PBEsol, without spin and with no atom moved, and repeated that until they were self-consistent."], "values": {"mean_U_by_linear_response_in_eV": 4.1, "mean_V_to_the_ligands_by_linear_response_in_eV": 1.34, "band_gap_by_PBEsol+U+V_in_eV": 3.94, "largest_moment_of_an_atom_by_PBEsol+U+V_in_μB": 0, "d_share_of_the_valence-band_top_by_PBEsol+U+V_in_%": 1}, "structure": {"cell": {"a": 5.163, "b": 8.43, "c": 7.267, "beta": 99.53}, "sites": [["Zn", "2a", 0.0233, 0, 0.2616], ["Zn", "2a", 0.4476, 0.176, 0.9859], ["Mo", "2a", 0.4227, 0.67, 0.4832], ["Te", "2a", 0.0141, 0.8886, 0.8574], ["O", "2a", 0.1882, 0.346, 0.954], ["O", "2a", 0.2057, 0.6972, 0.8689], ["O", "2a", 0.2212, 0.5204, 0.5522], ["O", "2a", 0.2454, 0.8484, 0.4473], ["O", "2a", 0.2522, 0.9891, 0.0487], ["O", "2a", 0.2872, 0.1935, 0.3453], ["O", "2a", 0.4966, 0.1096, 0.7337]], "relaxed_in": "r²SCAN", "starting_structure": "a measured one from the Crystallography Open Database"}, "notes_on_the_results": {"notes": ["U: Mo 4.10 eV. V: Mo–O 1.29 eV at 1.76 Å and 1.42 eV at 1.79 Å, with 1.37 eV at lengths between.", "Raising the d levels of one Mo atom drives electrons out of its shell at 0.447 per eV with the potential held, and at 0.162 once the other electrons have responded. U is roughly the difference of those two rates' reciprocals.", "Occupations of the natural d orbitals, out of 1: Mo, 3.89 electrons, 0.39 × 5 of each spin.", "Band gap: U and V give 3.94 eV, the same U alone gives 3.52 eV, and plain PBEsol gives 3.43 eV.", "Within 0.3 eV of the k-mesh's band edges, the valence band is 79% O p, 3% Te p and 17% other orbitals, and the conduction band 30% Mo d, 26% Te p, 23% O p and 21% other orbitals. Here d is counted on the 2+ ions' orbitals, and the other orbitals are all the rest, such as s bands and the other cations' empty shells."]}, "run_times": {"this_calculation": ["PBEsol+U+V self-consistent Hubbard parameters by DFPT with ground states and bands (22 atoms, 6 k-points, 6-point q-mesh): 10 min on 16 vCPUs (Intel Xeon)."]}}